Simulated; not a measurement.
{"material": "amorphous Nb₀.₅Zr₀.₅O₁.₃₇N₀.₅₉ on monolayer WSe₂", "family": "amorphous insulators on monolayer channels", "design": {"channel": "WSe2", "host": "Nb", "guest": "Zr", "share": 0.5, "nitrogen": 0.3}, "what": "one periodic stack of amorphous Nb₀.₅Zr₀.₅O₁.₃₇N₀.₅₉ and monolayer WSe₂, with two interfaces", "formula": "Nb20W12Zr20H8N24O58Se24", "method": "A stack is periodic, with one perfect trigonal prismatic sheet of 12 formula units between the two faces of a film of the insulator. The film was melted and quenched alone by the learned potential PET-MAD, with every mass set to 25 u, and four hydrogens on each face, which extra anions balance (two H₂O in an oxide). Restraints kept it within 21 Å, the anions apart, and each hydrogen on an anion near its face. That potential, with D3's dispersion, laid the sheet on the film and set the stack's height. Then r²SCAN+rVV10 relaxed its atoms for up to about eight steps at Γ, and r²SCAN at one other k-point lined up the sheet and the film's middle by the potentials at their atoms. The insulator's edges are medians over 6 cells of the glass alone, which PET-MAD quenched and r²SCAN relaxed. They are from PBE0 with 1/ε∞ of exact exchange, in one snapshot of PET-MAD's zero-point and 300 K vibrations. The sheet is cut from the 2H crystal, as r²SCAN+rVV10 relaxes that. Its edges are the free sheet's in HSE06, each moved as spin–orbit coupling moves r²SCAN's. The code is our DFT code, but for the crystal, the spin–orbit shifts and the glass's ε∞, which are VASP's.", "check_against_measurements": {"summary": "This method failed its check, against 20 barriers for holes by photoemission on MoS₂ and WS₂ of one or more layers. A change of insulator was 1.31 eV off (root mean square), where 0.5 was allowed and predicting no change gives 1.28. The values were 1.0 eV off, and the worst, one each of TiO₂ and ZnO, 2.5 eV. Three changes of channel on silica were 0.95 eV off, against 0.57. Six conduction edges by internal photoemission were from 0.4 eV too low to 1.4 eV too high. These figures are from before hydrogen was tethered to the anions in the melt. The channel's gap, which the barrier for electrons subtracts, is unchecked, as are the density, the permittivity and the bonds.", "properties": {}}, "caveats": ["The barriers rest on the dipoles of the film's faces, which the potential and the assumed amount of hydrogen set, and the standard errors leave that out. The potential feels no long-range field, and nothing keeps a film unpolarised. So a stack's barriers are for the film's middle, between faces whose own can differ by 2 eV. An insulator that is grown on a sheet may meet it quite differently, and its screening of the sheet's gap isn't included.", "A stack has a gap if r²SCAN gives it over 0.3 eV at its one k-point. The others are averaged in, and the mean is unsound if they are the majority.", "By our own rule, a cell is partly crystallised if its cations' strongest Bragg peak is over half a perfect crystal's. Glassy ones have 0.15 to 0.4 of it, and some lie between.", "The hybrid's gaps of these glasses can miss those of real films by about 2 eV either way. Silica's is 9.9 eV against a measured 8.9 (Afanas'ev and Stesmans, 2000).", "The quick quench leaves defects in some films, such as molecules of water, or silicon with under four anions."], "this_stack": {"electron_barrier_ev": -0.072, "hole_barrier_ev": 1.709, "r2scan_gap_at_one_k_point_ev": 1.893}, "mean_of_all_stacks": {"electron_barrier_ev": -0.256, "hole_barrier_ev": 1.893, "percent_with_a_gap": 100.0}, "partly_crystallised": false, "strongest_bragg_peak_of_the_cations": 0.374, "closest_pair_across_without_hydrogen": {"atoms": "Se–O", "angstrom": 3.18}, "hydrogens_on_no_anion": 0, "oxygens_with_two_or_more_hydrogens": 0, "quench_ps": 13.8, "structure_from_learned_potential": {"lattice_angstrom": [[11.424, 0.0, 0.0], [-5.712, 9.894, 0.0], [0.0, 0.0, 26.925]], "sites_fractional": [["W", 0.1775, 0.663, 0.0601], ["Se", 0.8454, 0.3302, 0.9994], ["Se", 0.8448, 0.3304, 0.1221], ["W", 0.3442, 0.997, 0.0605], ["Se", 0.0114, 0.6639, 0.9985], ["Se", 0.0117, 0.6638, 0.1222], ["W", 0.1775, 0.1631, 0.0605], ["Se", 0.8466, 0.8315, 0.998], ["Se", 0.8444, 0.8298, 0.122], ["W", 0.3438, 0.4959, 0.0595], ["Se", 0.0119, 0.1638, 0.9986], ["Se", 0.0111, 0.1633, 0.1225], ["W", 0.5126, 0.8314, 0.0594], ["Se", 0.1774, 0.4965, 0.9982], ["Se", 0.1792, 0.4975, 0.122], ["W", 0.5114, 0.3299, 0.0601], ["Se", 0.1782, 0.9972, 0.9987], ["Se", 0.178, 0.9969, 0.1224], ["W", 0.6806, 0.6638, 0.0592], ["Se", 0.3444, 0.3289, 0.9984], ["Se", 0.3449, 0.331, 0.1218], ["W", 0.8453, 0.9969, 0.0603], ["Se", 0.512, 0.6633, 0.9978], ["Se", 0.5136, 0.6637, 0.1194], ["W", 0.6776, 0.1629, 0.0605], ["Se", 0.3445, 0.8307, 0.9984], ["Se", 0.3455, 0.8294, 0.1211], ["W", 0.8452, 0.4977, 0.0604], ["Se", 0.511, 0.1627, 0.999], ["Se", 0.5112, 0.1635, 0.1221], ["W", 0.0117, 0.8306, 0.0604], ["Se", 0.6786, 0.4955, 0.998], ["Se", 0.6782, 0.4972, 0.1216], ["W", 0.0124, 0.3302, 0.0605], ["Se", 0.6792, 0.9982, 0.9982], ["Se", 0.6777, 0.9962, 0.1219], ["O", 0.0191, 0.853, 0.2788], ["O", 0.3136, 0.4508, 0.7851], ["N", 0.3533, 0.5222, 0.5288], ["Nb", 1.0, 0.2326, 0.3515], ["Zr", 0.3865, 0.8455, 0.4119], ["Zr", 0.8355, 0.0416, 0.652], ["N", 0.1801, 0.6632, 0.2747], ["O", 0.2277, 0.312, 0.3716], ["Nb", 0.6623, 0.1977, 0.7163], ["Nb", 0.6095, 0.653, 0.3743], ["Zr", 0.631, 0.3306, 0.8306], ["O", 0.0922, 0.5081, 0.7416], ["O", 0.669, 0.2721, 0.8942], ["Zr", 0.6312, 0.0486, 0.3318], ["Zr", 0.2231, 0.8848, 0.2942], ["Nb", 0.4389, 0.8404, 0.6646], ["O", 0.8678, 0.1704, 0.5964], ["N", 0.5795, 0.8482, 0.5086], ["N", 0.3537, 0.892, 0.6034], ["O", 0.0124, 0.307, 0.5193], ["O", 0.2176, 0.1512, 0.7831], ["O", 0.0531, 0.3977, 0.6455], ["O", 0.9404, 0.187, 0.4165], ["O", 0.3396, 0.2856, 0.6979], ["O", 0.8961, 0.708, 0.4115], ["N", 0.0383, 0.7878, 0.5981], ["Nb", 0.2205, 0.1428, 0.3649], ["N", 0.7716, 0.5181, 0.8144], ["N", 0.3743, 0.6778, 0.4518], ["Zr", 0.182, 0.163, 0.6519], ["N", 0.2842, 0.6685, 0.8223], ["Zr", 0.7339, 0.9682, 0.4625], ["N", 0.0995, 0.7595, 0.3486], ["O", 0.6749, 0.7691, 0.4333], ["Zr", 0.615, 0.2068, 0.5059], ["O", 0.0114, 0.1259, 0.6833], ["O", 0.144, 0.4324, 0.4429], ["O", 0.043, 0.0404, 0.5868], ["Nb", 0.9547, 0.3647, 0.5853], ["N", 0.4624, 0.5171, 0.4264], ["O", 0.114, 0.4224, 0.3307], ["Zr", 0.532, 0.4093, 0.6696], ["O", 0.3633, 0.9086, 0.2402], ["O", 0.885, 0.677, 0.5174], ["N", 0.1924, 0.2987, 0.5887], ["O", 0.2545, 0.752, 0.5224], ["O", 0.2733, 0.0746, 0.3108], ["O", 0.0367, 0.5634, 0.4739], ["N", 0.9494, 0.6695, 0.7047], ["Nb", 0.1741, 0.7334, 0.5935], ["Nb", 0.5233, 0.6349, 0.4915], ["Zr", 0.9049, 0.8488, 0.5534], ["O", 0.4496, 0.3167, 0.8361], ["O", 0.042, 0.1054, 0.3288], ["Zr", 0.2946, 0.5125, 0.3874], ["Zr", 0.9173, 0.3449, 0.4571], ["Nb", 0.9906, 0.8227, 0.6615], ["O", 0.9196, 0.4105, 0.3849], ["O", 0.3003, 0.4927, 0.6873], ["N", 0.6252, 0.4803, 0.3717], ["O", 0.604, 0.9588, 0.3987], ["Nb", 0.9139, 0.7206, 0.3404], ["Zr", 0.4183, 0.7559, 0.2832], ["O", 0.584, 0.3147, 0.5676], ["O", 0.1485, 0.9805, 0.6774], ["N", 0.5797, 0.0737, 0.5634], ["Nb", 0.5244, 0.3801, 0.4368], ["Nb", 0.7328, 0.3902, 0.3677], ["N", 0.9021, 0.4878, 0.6135], ["O", 0.4524, 0.4738, 0.6131], ["O", 0.7028, 0.5529, 0.6211], ["N", 0.4383, 0.0012, 0.4752], ["N", 0.8757, 0.5473, 0.321], ["O", 0.3447, 0.1811, 0.6043], ["O", 0.691, 0.726, 0.5541], ["O", 0.4406, 0.6981, 0.6151], ["O", 0.833, 0.1618, 0.3203], ["O", 0.6296, 0.1841, 0.7833], ["N", 0.6847, 0.3435, 0.4377], ["Zr", 0.4769, 0.1125, 0.6167], ["O", 0.6027, 0.2765, 0.6616], ["Nb", 0.9911, 0.5303, 0.6804], ["O", 0.8173, 0.4019, 0.7171], ["N", 0.3754, 0.2022, 0.4098], ["O", 0.7791, 0.1368, 0.7032], ["O", 0.1241, 0.0191, 0.414], ["Nb", 0.0717, 0.1771, 0.5389], ["Zr", 0.6301, 0.6986, 0.6287], ["O", 0.4337, 0.2145, 0.4974], ["Zr", 0.2724, 0.5039, 0.6139], ["Nb", 0.2237, 0.5669, 0.4936], ["N", 0.8435, 0.8492, 0.6358], ["N", 0.1912, 0.6702, 0.6559], ["Zr", 0.7535, 0.503, 0.5591], ["Nb", 0.3578, 0.3077, 0.7764], ["O", 0.2261, 0.8689, 0.4307], ["Zr", 0.0334, 0.7365, 0.4626], ["N", 0.4619, 0.6552, 0.3417], ["O", 0.8194, 0.3664, 0.5274], ["O", 0.3949, 0.7499, 0.7277], ["O", 0.6312, 0.2283, 0.3334], ["Nb", 0.0698, 0.5766, 0.3337], ["Zr", 0.3966, 0.3384, 0.5499], ["Nb", 0.2711, 0.5618, 0.7442], ["O", 0.4025, 0.6463, 0.226], ["O", 0.5988, 0.9186, 0.2796], ["O", 0.2264, 0.6515, 0.379], ["Zr", 0.7606, 0.5427, 0.7454], ["O", 0.1396, 0.5372, 0.5666], ["O", 0.5609, 0.3681, 0.7464], ["O", 0.7487, 0.1508, 0.4737], ["N", 0.507, 0.025, 0.6837], ["O", 0.7624, 0.7561, 0.332], ["N", 0.5714, 0.4855, 0.5047], ["O", 0.216, 0.1959, 0.5009], ["O", 0.6302, 0.8779, 0.6593], ["Nb", 0.2752, 0.0502, 0.4637], ["O", 0.1123, 0.9189, 0.5031], ["Nb", 0.4565, 0.9051, 0.5321], ["O", 0.6223, 0.5986, 0.6998], ["O", 0.8961, 0.9971, 0.508], ["O", 0.3971, 0.9033, 0.337], ["H", 0.1706, 0.6254, 0.2397], ["H", 0.0005, 0.9256, 0.2731], ["H", 0.3533, 0.8896, 0.2049], ["H", 0.4536, 0.6371, 0.1994], ["H", 0.3203, 0.7689, 0.8169], ["H", 0.7349, 0.2751, 0.9169], ["H", 0.3471, 0.6588, 0.8464], ["H", 0.1926, 0.63, 0.8391]]}, "structure_after_r2scan": {"lattice_angstrom": [[11.424, 0.0, 0.0], [-5.712, 9.894, 0.0], [0.0, 0.0, 26.925]], "sites_fractional": [["W", 0.1901, 0.6528, 0.053], ["Se", 0.8578, 0.32, 0.9918], ["Se", 0.8572, 0.3201, 0.1149], ["W", 0.3573, 0.9875, 0.0531], ["Se", 0.0239, 0.6536, 0.9909], ["Se", 0.024, 0.6536, 0.1151], ["W", 0.1908, 0.1536, 0.053], ["Se", 0.8581, 0.8207, 0.9908], ["Se", 0.8575, 0.8202, 0.1149], ["W", 0.3568, 0.4864, 0.0526], ["Se", 0.0242, 0.1535, 0.991], ["Se", 0.024, 0.1533, 0.1151], ["W", 0.5248, 0.821, 0.0527], ["Se", 0.1903, 0.4867, 0.9907], ["Se", 0.1909, 0.4867, 0.1151], ["W", 0.5244, 0.3204, 0.0527], ["Se", 0.191, 0.9871, 0.9909], ["Se", 0.1906, 0.987, 0.1152], ["W", 0.6919, 0.6533, 0.0526], ["Se", 0.3574, 0.3198, 0.9906], ["Se", 0.3577, 0.3206, 0.1148], ["W", 0.8571, 0.9869, 0.0529], ["Se", 0.5245, 0.6537, 0.9907], ["Se", 0.5251, 0.6533, 0.1137], ["W", 0.6896, 0.1528, 0.053], ["Se", 0.3571, 0.8204, 0.991], ["Se", 0.3574, 0.82, 0.1146], ["W", 0.8571, 0.4873, 0.053], ["Se", 0.5232, 0.1531, 0.9908], ["Se", 0.524, 0.154, 0.1152], ["W", 0.0244, 0.8205, 0.053], ["Se", 0.691, 0.4868, 0.9905], ["Se", 0.6907, 0.4869, 0.115], ["W", 0.0248, 0.3202, 0.0531], ["Se", 0.6908, 0.9873, 0.9907], ["Se", 0.6906, 0.9869, 0.1151], ["O", 0.0168, 0.8509, 0.28], ["O", 0.3055, 0.4617, 0.7891], ["N", 0.3512, 0.5245, 0.5304], ["Nb", 0.9985, 0.2305, 0.3533], ["Zr", 0.3861, 0.8459, 0.4127], ["Zr", 0.8262, 0.0425, 0.6549], ["N", 0.1737, 0.6618, 0.2761], ["O", 0.2208, 0.3091, 0.3722], ["Nb", 0.6491, 0.1956, 0.7186], ["Nb", 0.608, 0.6542, 0.3763], ["Zr", 0.6273, 0.3468, 0.8299], ["O", 0.0848, 0.516, 0.7442], ["O", 0.6852, 0.3036, 0.8932], ["Zr", 0.6296, 0.0508, 0.333], ["Zr", 0.219, 0.8822, 0.2945], ["Nb", 0.4299, 0.8402, 0.6665], ["O", 0.8744, 0.173, 0.598], ["N", 0.5787, 0.8505, 0.5106], ["N", 0.3499, 0.9002, 0.605], ["O", 0.0115, 0.3105, 0.5211], ["O", 0.2058, 0.1649, 0.7899], ["O", 0.0473, 0.4028, 0.6493], ["O", 0.9388, 0.1879, 0.4183], ["O", 0.3239, 0.2895, 0.703], ["O", 0.8961, 0.707, 0.4137], ["N", 0.0322, 0.7851, 0.6003], ["Nb", 0.2162, 0.1394, 0.3669], ["N", 0.7607, 0.5362, 0.8116], ["N", 0.3714, 0.6776, 0.4529], ["Zr", 0.1721, 0.1631, 0.6555], ["N", 0.2724, 0.6757, 0.8258], ["Zr", 0.7329, 0.9703, 0.4641], ["N", 0.1007, 0.763, 0.3511], ["O", 0.672, 0.7708, 0.4352], ["Zr", 0.6145, 0.2079, 0.5081], ["O", 0.0005, 0.1208, 0.687], ["O", 0.1415, 0.4327, 0.4445], ["O", 0.0443, 0.0408, 0.5897], ["Nb", 0.9531, 0.368, 0.5871], ["N", 0.4589, 0.5173, 0.4276], ["O", 0.1091, 0.4218, 0.3322], ["Zr", 0.5128, 0.4012, 0.6705], ["O", 0.3637, 0.905, 0.2413], ["O", 0.8831, 0.6798, 0.5192], ["N", 0.1839, 0.3028, 0.5931], ["O", 0.2554, 0.7534, 0.5256], ["O", 0.27, 0.072, 0.3132], ["O", 0.038, 0.567, 0.4761], ["N", 0.945, 0.6718, 0.7043], ["Nb", 0.1743, 0.7374, 0.5955], ["Nb", 0.52, 0.6361, 0.4933], ["Zr", 0.8994, 0.8495, 0.5556], ["O", 0.4451, 0.3268, 0.8384], ["O", 0.0352, 0.0973, 0.3327], ["Zr", 0.2906, 0.5111, 0.388], ["Zr", 0.9173, 0.3468, 0.4591], ["Nb", 0.9888, 0.828, 0.6624], ["O", 0.9169, 0.4146, 0.3875], ["O", 0.2975, 0.5011, 0.6915], ["N", 0.625, 0.4836, 0.3734], ["O", 0.6036, 0.9631, 0.4001], ["Nb", 0.9142, 0.7226, 0.3425], ["Zr", 0.42, 0.7576, 0.2836], ["O", 0.585, 0.3162, 0.569], ["O", 0.1505, 0.9849, 0.6789], ["N", 0.5813, 0.0762, 0.5665], ["Nb", 0.5217, 0.3807, 0.439], ["Nb", 0.7303, 0.3923, 0.3699], ["N", 0.8899, 0.4812, 0.6163], ["O", 0.4448, 0.4819, 0.6152], ["O", 0.6907, 0.5469, 0.6246], ["N", 0.4395, 0.0031, 0.4776], ["N", 0.8753, 0.5501, 0.322], ["O", 0.3565, 0.2081, 0.613], ["O", 0.6863, 0.724, 0.5565], ["O", 0.4371, 0.7066, 0.6153], ["O", 0.8318, 0.1641, 0.3222], ["O", 0.6234, 0.1921, 0.7857], ["N", 0.6774, 0.3408, 0.4395], ["Zr", 0.4747, 0.1172, 0.6183], ["O", 0.5978, 0.2792, 0.6643], ["Nb", 0.9752, 0.5235, 0.6845], ["O", 0.8093, 0.4072, 0.7191], ["N", 0.3719, 0.2028, 0.4122], ["O", 0.7738, 0.1451, 0.7039], ["O", 0.1219, 0.0146, 0.4161], ["Nb", 0.0685, 0.1801, 0.5432], ["Zr", 0.6224, 0.6974, 0.6313], ["O", 0.4301, 0.2139, 0.501], ["Zr", 0.2674, 0.5114, 0.6189], ["Nb", 0.2232, 0.5685, 0.495], ["N", 0.8377, 0.8489, 0.6381], ["N", 0.1992, 0.6731, 0.6562], ["Zr", 0.7516, 0.5048, 0.5629], ["Nb", 0.3479, 0.3173, 0.78], ["O", 0.2278, 0.8698, 0.4337], ["Zr", 0.0332, 0.7393, 0.4649], ["N", 0.46, 0.653, 0.3424], ["O", 0.8206, 0.3706, 0.5288], ["O", 0.3906, 0.7585, 0.7315], ["O", 0.6307, 0.231, 0.3354], ["Nb", 0.067, 0.5771, 0.3358], ["Zr", 0.3914, 0.3438, 0.5517], ["Nb", 0.265, 0.5721, 0.7477], ["O", 0.4068, 0.6559, 0.2248], ["O", 0.5996, 0.9178, 0.282], ["O", 0.2267, 0.6525, 0.3798], ["Zr", 0.7483, 0.5536, 0.7426], ["O", 0.1338, 0.5387, 0.5686], ["O", 0.5524, 0.3709, 0.7469], ["O", 0.7493, 0.1536, 0.476], ["N", 0.4996, 0.0278, 0.6861], ["O", 0.7619, 0.7567, 0.3347], ["N", 0.5661, 0.485, 0.5062], ["O", 0.2147, 0.2045, 0.5045], ["O", 0.6232, 0.8778, 0.6632], ["Nb", 0.2757, 0.0513, 0.4661], ["O", 0.117, 0.9245, 0.5059], ["Nb", 0.4562, 0.9076, 0.5345], ["O", 0.6041, 0.5963, 0.7008], ["O", 0.8936, 0.9971, 0.5108], ["O", 0.3958, 0.9026, 0.3379], ["H", 0.1704, 0.6205, 0.2422], ["H", 0.9978, 0.9236, 0.2751], ["H", 0.3497, 0.8802, 0.2066], ["H", 0.4418, 0.6292, 0.1974], ["H", 0.3207, 0.7777, 0.8222], ["H", 0.7681, 0.3139, 0.9059], ["H", 0.3217, 0.6525, 0.8519], ["H", 0.1778, 0.6443, 0.8388]]}, "definitions": "The barrier for holes is the channel's valence edge less the insulator's, and that for electrons is the insulator's conduction edge less the channel's. By our own rule, the glass's valence edge passes over one filled level for every 20 anions, which in oxides usually puts it 0.2 to 0.7 eV under the highest, and with nitrogen can put it further. Its conduction edge passes over up to as many empty levels that are spread over fewer than ten atoms.", "run_times": ["r²SCAN and HSE06 on the channel in our DFT code, 2 runs (3 to 12 atoms): 24 to 45 s each on 16 vCPUs (AMD EPYC, Intel Xeon).", "melt, quench and vibrations of the glass with PET-MAD, 6 runs (101 atoms): 1,471 to 3,587 s each on 4 vCPUs (AMD EPYC).", "r²SCAN relaxation of the glass in our DFT code, 6 runs (101 atoms): 143 to 1,300 s each on 16 vCPUs (AMD EPYC, Intel Xeon).", "levels of the glass in our DFT code, once with HSE06 and twice with dielectric-dependent PBE0, 6 runs (101 atoms): 214 to 503 s each on 16 vCPUs (AMD EPYC, Intel Xeon).", "melt and quench of the film with PET-MAD, 16 runs (130 atoms): 1,926 to 2,687 s each on 4 vCPUs (AMD EPYC).", "relaxation of the sheet on the film with PET-MAD and D3, 16 runs (166 atoms): 415 to 777 s each on 4 vCPUs (AMD EPYC).", "r²SCAN+rVV10 relaxation of the stack in our DFT code, 16 runs (166 atoms): 71 to 178 s each on 16 vCPUs (AMD EPYC, Intel Xeon)."]}